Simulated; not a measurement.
{"formula": "MgNi3Al2", "space_group": "P4/mmm", "property": "electric field gradients and quadrupole couplings", "method": {"name": "r²SCAN", "program": "our DFT code", "known_error": "In our tests on 74 crystals, 83 quadrupole couplings of various elements lay typically 10% from the measured ones, and within 25% four times in five, though small ones can be far off."}, "notes": ["The gradients are for atoms at rest. Vzz is the tensor's principal value of largest size. A coupling is the size of eQVzz/h, for the isotope's tabulated quadrupole moment Q (Stone, IAEA, INDC(NDS)-0833, 2021). A site's number counts its element's sites in the structure's order."], "caution": "Some of these results are doubtful; see the notes after them.", "values": {"sites": {"Mg": {"Vzz_1e21_V_per_m2": -0.52, "asymmetry": 0.0, "isotope": "25Mg", "quadrupole_coupling_size_MHz": 2.49, "highest_NQR_line_MHz": 0.748}, "Ni1": {"Vzz_1e21_V_per_m2": -0.51, "asymmetry": 0.0, "isotope": "61Ni", "quadrupole_coupling_size_MHz": 2.0, "highest_NQR_line_MHz": 1.0}, "Ni2": {"Vzz_1e21_V_per_m2": -0.52, "asymmetry": 0.0, "isotope": "61Ni", "quadrupole_coupling_size_MHz": 2.03, "highest_NQR_line_MHz": 1.01}, "Al": {"Vzz_1e21_V_per_m2": 0.04}}}, "structure": {"cell": {"a": 2.86, "c": 9.127}, "sites": [["Mg", "1a", 0, 0, 0], ["Ni", "1d", 0.5, 0.5, 0.5], ["Ni", "2h", 0.5, 0.5, 0.1935], ["Al", "2g", 0, 0, 0.3408]], "relaxed_in": "r²SCAN", "starting_structure": "a calculated one from the Alexandria database"}, "ground_state": {"method": "r²SCAN", "program": "our DFT code", "energy_above_hull_meV_per_atom": 3, "magnetic_order": "none"}, "notes_on_the_results": {"notes": ["At Al, a coarser mesh of k-points changes the gradient by 16%.", "By Löwdin's projections, Al's p orbital along the axis of Vzz holds 0.94 electrons, and the two across it 0.83 each on average. These counts move charge from anions to cations, so they compare only between sites with like neighbours, and to about 0.03 electron. In our tests an imbalance of under 0.2 electron followed the gradient poorly.", "The gradient at Ni1 and Ni2 is less sure than the known error says. In our repeats of gradients over 0.3 × 10²¹ V/m² that passed our other checks, our DFT code's and VASP's sizes differed by over a quarter at 17 of 48 sites of Ni and 12 of 44 of Ir, against 4% of all others.", "At Mg, Ni1 and Ni2, a coarser mesh of k-points may change the gradient by up to a quarter, or by 0.04 × 10²¹ V/m² where it is small.", "At Al the asymmetry comes out as 0.00, with Vzz along c, and 27Al's coupling and highest NQR line as 0.132 and 0.04 MHz. Only Vzz is given as a value, and it shows only that the gradient is near zero, since in a metal so small a one may be mostly the k-mesh's noise."]}, "run_times": {"this_property": ["Our DFT code, r²SCAN single point with electric field gradients (6 atoms, 5,292 k-points): 11 s on 16 vCPUs (AMD EPYC).", "Our DFT code, r²SCAN single point with electric field gradients (6 atoms, 2,420 k-points): 17 s on 4 vCPUs (AMD EPYC).", "Our DFT code, r²SCAN single point (6 atoms, 1,152 k-points): 15 s on 4 vCPUs (AMD EPYC).", "Together these used 5.1 vCPU-minutes."]}}